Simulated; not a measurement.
{"formula": "Rb2SnBr2Cl2", "space_group": "I4/mmm", "property": "Bader charges", "method": {"name": "r²SCAN+rVV10, with Bader's analysis of the density", "program": "our DFT code", "known_error": "In our tests on over 100 crystals, our DFT code's and VASP's mean charges of an element differed by 0.01 e in the median, and by about 0.3 e at most, in perchlorates, where our DFT code's match a calculation with all the electrons."}, "notes": ["A Bader charge is not an oxidation state: in a salt it's usually smaller, and in an alloy it also counts how the atoms share the space.", "Our own script averages the atoms' charges, and gives any maximum of the density on a bond between two like atoms of a non-metal or metalloid to those atoms.", "The values leave out spin–orbit coupling.", "The remaining notes are on the crystal's structure and ground state.", "The gap of a halide in r²SCAN+rVV10 is typically 25 to 35% too narrow, by our tests.", "With spin–orbit coupling a gap in r²SCAN+rVV10 is usually too narrow, so it needn't be nearer the real one than the gap without."], "values": {"mean_charges_e": {"Rb": 0.88, "Sn": 1.27, "Br": -0.76, "Cl": -0.75}, "mean_basin_volumes_Å3": {"Rb": 31.2, "Sn": 20.7, "Br": 48.6, "Cl": 32.7}}, "structure": {"cell": {"a": 5.456, "c": 17.214}, "sites": [["Rb", "4e", 0, 0, 0.3653], ["Sn", "2a", 0, 0, 0], ["Br", "4e", 0, 0, 0.1705], ["Cl", "4c", 0, 0.5, 0]], "relaxed_in": "r²SCAN+rVV10", "starting_structure": "a calculated one from the Open Quantum Materials Database"}, "ground_state": {"method": "r²SCAN+rVV10", "program": "our DFT code", "energy_above_hull_meV_per_atom": 54, "magnetic_order": "none"}, "notes_on_the_results": {"notes": ["The basins leave out 4% of the cell, where the density is under 0.001 electrons per bohr³."]}, "run_times": {"this_property": ["Our DFT code, r²SCAN+rVV10 single point with Bader charges (7 atoms, 147 k-points): 16 s on 4 vCPUs (Intel Xeon)."]}}